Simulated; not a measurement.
{"formula": "RbH2PO4", "space_group": "Fdd2", "property": "spin–orbit splittings at the band edges", "method": {"name": "r²SCAN with spin–orbit coupling", "program": "dft", "known_error": "In our tests on 11 semiconductors with no atom heavier than tellurium, r²SCAN's split-off energies were typically 5% under the measured ones (in Carrier and Wei, arXiv:cond-mat/0403409), while its gaps are usually too narrow, and its spin splittings have had only one test against measurement (Sakano et al., arXiv:1205.3005)."}, "notes": ["The bands, and so the gap, were made self-consistent with spin–orbit coupling, with no atom moved.", "The remaining notes are on the crystal's structure and ground state.", "The gap in r²SCAN is typically 20 to 30% too narrow, by our tests."], "structure": {"cell": {"a": 10.739, "b": 10.878, "c": 7.285}, "sites": [["Rb", "8a", 0, 0, 0], ["H", "16b", 0.0708, 0.2095, 0.6346], ["P", "8a", 0, 0, 0.5187], ["O", "16b", 0.0289, 0.3856, 0.1287], ["O", "16b", 0.1138, 0.0288, 0.3873]], "relaxed_in": "r²SCAN", "starting_structure": "a calculated one from the Materials Project"}, "values": {"r²SCAN_gap_without_the_coupling_eV": 6.03, "r²SCAN_gap_with_the_coupling_eV": 6.03, "valence_top_at": "Γ", "conduction_bottom_at": "Γ", "valence_spin_splitting_meV": 0, "valence_spin_splitting_coefficient_α_eV_Å": "under 0.05", "conduction_spin_splitting_meV": 0, "conduction_spin_splitting_coefficient_α_eV_Å": "under 0.05"}, "ground_state": {"method": "r²SCAN", "program": "dft", "energy_above_hull_meV_per_atom": 0, "magnetic_order": "none"}, "notes_on_the_results": {"notes": ["Without the coupling, neither edge is a threefold level that lies clear of the other bands, so no split-off energy is given.", "Spins at the valence edge: the band's two branches lie within 1 meV of each other. Near Γ they have no splitting that is linear in k, or one with a coefficient under 0.05 eV Å.", "Spins at the conduction edge: the band's two branches lie within 1 meV of each other. Near Γ they have no splitting that is linear in k, or one with a coefficient under 0.05 eV Å."]}, "run_times": {"this_property": ["r²SCAN+SOC single point with band energies (16 atoms, 45 k-points, with a search for the band edges over many further k-points): 29 s on 16 vCPUs (AMD EPYC)."]}}